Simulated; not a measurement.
{"formula": "Ti(SO4)2", "space_group": "R3", "property": "band gap", "method": {"name": "HSE06, without phonons or spin–orbit coupling, but for the values that name the coupling", "program": "dft", "known_error": "In our tests on 25 oxides of early transition metals to which it gave 2 to 4 eV, HSE06 missed the measured gap, mostly an edge of absorption, by 0.4 eV on average, and was usually too wide."}, "notes": ["HSE06's band edges were sought on its k-mesh, at points where the ground state's bands lie at or near their edges, and where its own levels pointed to a narrower gap. So a place that symmetry doesn't fix is usually taken from those bands, and is only rough.", "Coordinates of k are in the reciprocal axes of the conventional cell."], "caution": "The crystal's structure or ground state is in some doubt; see the notes after the results.", "values": {"band_gap_eV": 3.96, "gap_type": "indirect, but nearly direct", "valence_top_at": "near k = (0, 0, 0.37)", "conduction_bottom_at": "zone-boundary point k = (0, 0.5, 1)", "least_direct_gap_eV": 3.99, "least_direct_gap_at": "near k = (0.01, 0.09, 0.29)", "band_gap_with_spin_orbit_eV": 3.96}, "structure": {"cell": {"a": 8.34, "c": 22.113}, "sites": [["Ti", "3a", 0, 0, 0], ["Ti", "3a", 0, 0, 0.2105], ["Ti", "3a", 0, 0, 0.4967], ["S", "9b", 0.0109, 0.2835, 0.1045], ["S", "9b", 0.0491, 0.6706, 0.272], ["O", "9b", 0.0066, 0.1866, 0.4425], ["O", "9b", 0.0214, 0.8193, 0.5482], ["O", "9b", 0.052, 0.2055, 0.1595], ["O", "9b", 0.0753, 0.2178, 0.0513], ["O", "9b", 0.082, 0.5091, 0.4341], ["O", "9b", 0.1571, 0.7031, 0.9234], ["O", "9b", 0.1773, 0.7477, 0.3201], ["O", "9b", 0.1847, 0.7375, 0.6179]], "relaxed_in": "r²SCAN", "starting_structure": "a calculated one from the Materials Project"}, "ground_state": {"method": "r²SCAN", "program": "dft", "energy_above_hull_meV_per_atom": 13, "band_gap_eV": 2.77, "magnetic_order": "none"}, "notes_on_the_results": {"notes": ["Spin–orbit coupling doesn't change the gap in r²SCAN on this structure, and so is taken not to change HSE06's.", "The remaining notes are on the crystal's structure and ground state.", "The crystal lies 13 meV per atom above another structure of this formula, one from our own calculations in space group P-3."]}, "run_times": {"this_property": ["HSE06 single point with band energies (33 atoms, 25 k-points, bands at 5 k-points): 1.7 min on 16 vCPUs (AMD EPYC).", "r²SCAN+SOC single point with band energies (33 atoms, 25 k-points, with a search for the band edges over many further k-points): 88 s on 16 vCPUs (AMD EPYC).", "Together these used 50 vCPU-minutes.", "Of these, the runs added for a study of the band edges with spin–orbit coupling (methods run: r²SCAN+SOC) used 23 vCPU-minutes.", "A calculation may also rest on runs that weren't added for it."]}}